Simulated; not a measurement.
{"formula": "MoOSeCl7", "space_group": "P-1", "property": "refractive index and optical absorption", "method": {"name": "r²SCAN+U+rVV10 by independent particles, moved to HSE06's gap, without excitons, local fields, phonons or spin–orbit coupling", "program": "dft", "known_error": "We have no test on magnets, and in our tests on 54 other crystals with direct gaps over 1.2 eV, it missed the refractive index measured below the gap by 3% on average."}, "notes": ["In a magnet one shift for all transitions is crude, and those within an ion's own shell, which colour many such crystals, are missing.", "The onsets share the error of HSE06's gap. In our one test on a magnet of a 4d or 5d metal HSE06's gap was about 2 eV wider than the measured one, and in 44 magnetic insulators of 3d metals it missed by 0.7 eV on average.", "Coordinates of k are in the reciprocal axes of the conventional cell.", "The remaining notes are on the crystal's structure and ground state.", "r²SCAN+U+rVV10 can choose the wrong magnetic order, or give one to a crystal that really has none.", "A U can give moments to a compound with one d electron that really has none, as it does the metal SrVO₃, and VO₂, whose ions really pair."], "caution": "The crystal's structure or ground state is in some doubt; see the notes after the results.", "values": {"refractive_index_at_long_wavelengths": 2.16, "electronic_permittivity": 4.67, "refractive_index_at_589_nm": 2.32, "refractive_index_at_589_nm_by_polarisation": {"at 35° from a": 2.26, "at 18° from b": 2.3, "at 38° from c": 2.4}, "birefringence_at_long_wavelengths": 0.091, "birefringence_at_589_nm": 0.145, "abbe_number": 7.6, "onset_of_direct_absorption_at_1_per_μm_eV": 2.75, "onset_above_band_gap_eV": 0.09, "onset_of_direct_absorption_at_10_per_μm_eV": 3.39, "direct_absorption_at_589_nm_per_μm": 0, "efficiency_of_an_ideal_solar_cell_0.5_μm_thick_by_direct_absorption_percent": 7.5}, "structure": {"cell": {"a": 7.632, "b": 7.939, "c": 9.458, "alpha": 91.57, "beta": 67.35, "gamma": 72.24}, "sites": [["Mo", "2i", 0.1674, 0.1527, 0.1173], ["O", "2i", 0.0514, 0.7818, 0.8958], ["Se", "2i", 0.4968, 0.2637, 0.712], ["Cl", "2i", 0.1021, 0.2742, 0.3657], ["Cl", "2i", 0.1686, 0.8722, 0.204], ["Cl", "2i", 0.2089, 0.3459, 0.693], ["Cl", "2i", 0.2882, 0.3922, 0.0286], ["Cl", "2i", 0.3184, 0.8893, 0.5223], ["Cl", "2i", 0.4031, 0.9743, 0.866], ["Cl", "2i", 0.4332, 0.4924, 0.3266]], "relaxed_in": "r²SCAN+U+rVV10 (U = 2.7 eV on Mo)", "starting_structure": "a calculated one from the Materials Project"}, "ground_state": {"method": "r²SCAN+U+rVV10", "program": "dft", "energy_above_hull_meV_per_atom": 3, "magnetic_order": "antiferromagnetic", "kind_of_order_is_decided_in_this_method": false}, "notes_on_the_results": {"notes": ["Every transition is moved up by 0.13 eV, which makes the least direct gap 2.75 eV, as in HSE06. The band gap in HSE06 is 2.66 eV, and without phonons nothing is absorbed between the two.", "The transition across r²SCAN+U+rVV10's least direct gap, at the zone-boundary point k = (0, 0.5, −0.5), is weak: its Kane energy 2|p|²/m is 0.07 eV, as a mean over polarisations. The first transition at that point whose mean Kane energy is 1 eV or more lies 0.92 eV higher.", "The polarisations' onsets lie close together: their spread, from where one reaches 1 per μm to where all do, is 0.01 eV.", "Up to 10 eV, the mean ε₂, smoothed by 0.1 eV, has peaks of 5.9 at 4.2 eV, 3.3 at 7.2 eV and 3.3 at 8.9 eV.", "Sunlight (AM1.5G) offers 4.4 mA/cm² above the band gap of 2.66 eV, of which a film 500 nm thick on a mirror, with no reflection at its front, absorbs 3.5 by direct transitions. With only the radiative loss of a perfect absorber with that gap, a film's efficiency would be 7.5%.", "The remaining notes are on the crystal's structure and ground state.", "The magnetic order is undecided, since the lowest states are too close to rank with confidence.", "The gap depends on the order: in r²SCAN+U+rVV10 and on the same k-points, another state, with a net moment of 1.0 μB per formula unit, has a gap that is 0.11 eV narrower.", "The gap in r²SCAN+U+rVV10 may be too narrow, but a U on Mo or W can also open a gap in a crystal that is really a metal."]}, "run_times": {"this_property": ["HSE06 single point with band energies, 2 runs (20 atoms, 18 k-points, bands at 8 k-points, spin-polarised): 1.8 to 1.9 min each on 16 vCPUs (AMD EPYC).", "PBEsol+U single point, 2 runs (20 atoms, 8 k-points, spin-polarised): 14 to 16 s each on 4 vCPUs (AMD EPYC).", "PBEsol+U search for the lowest filling of the orbitals (20 atoms, 8 k-points, spin-polarised, light settings): 20 s on 4 vCPUs (AMD EPYC).", "r²SCAN+U+rVV10 single point with independent-particle optics (20 atoms, 80 k-points, 186 bands, k·p interpolation between the k-points, spin-polarised): 2.5 min on 16 vCPUs (AMD EPYC).", "r²SCAN+U+rVV10 single point with independent-particle optics (20 atoms, 80 k-points, 1 k-point for the optics, 50 empty bands, spin-polarised): 2.2 min on 16 vCPUs (AMD EPYC).", "Together these used 2.3 vCPU-hours."]}}